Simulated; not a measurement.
{"formula": "GeP2Se6", "space_group": "R3", "property": "electric field gradients and quadrupole couplings", "method": {"name": "r²SCAN+rVV10", "program": "dft", "known_error": "In our tests on 74 crystals, 83 quadrupole couplings of various elements lay typically 10% from the measured ones, and within 25% four times in five, though small ones can be far off."}, "notes": ["The gradients are for atoms at rest. Vzz is the tensor's principal value of largest size. A coupling is the size of eQVzz/h, for the isotope's tabulated quadrupole moment Q (Stone, IAEA, INDC(NDS)-0833, 2021). A site's number counts its element's sites in the structure's order."], "caution": "Some of these results are doubtful; see the notes after them.", "values": {"sites": {"Ge": {"Vzz_1e21_V_per_m2": -0.27, "asymmetry": 0.0, "Vzz_axis": "along c", "isotope": "73Ge", "quadrupole_coupling_size_MHz": 1.26, "highest_NQR_line_MHz": 0.21}, "P1": {"Vzz_1e21_V_per_m2": 0.0}, "P2": {"Vzz_1e21_V_per_m2": 0.105, "asymmetry": 0.0}, "Se1": {"Vzz_1e21_V_per_m2": -42.1, "asymmetry": 0.97}, "Se2": {"Vzz_1e21_V_per_m2": -42.7, "asymmetry": 0.97}}}, "structure": {"cell": {"a": 6.245, "c": 19.825}, "sites": [["Ge", "3a", 0, 0, 0], ["P", "3a", 0, 0, 0.2759], ["P", "3a", 0, 0, 0.3878], ["Se", "9b", 0.0048, 0.3181, 0.084], ["Se", "9b", 0.005, 0.6907, 0.9147]], "relaxed_in": "r²SCAN+rVV10", "starting_structure": "a calculated one from the Alexandria database"}, "ground_state": {"method": "r²SCAN+rVV10", "program": "dft", "energy_above_hull_meV_per_atom": 5, "magnetic_order": "none"}, "notes_on_the_results": {"notes": ["By Löwdin's projections, Ge's p orbital along the axis of Vzz holds 0.74 electrons, and the two across it 0.75 each on average. These counts move charge from anions to cations, so they compare only between sites with like neighbours, and to about 0.03 electron. In our tests an imbalance of under 0.2 electron followed the gradient poorly.", "At P1, Vzz is under 0.005 in size, and is counted as zero.", "Where the asymmetry is near 1, Vzz's sign and axis say little.", "The remaining notes are on the crystal's structure and ground state.", "At its size, the gap in r²SCAN+rVV10 is typically 20 to 40% too narrow, by our tests, and can be under half the real one."]}, "run_times": {"this_property": ["r²SCAN+rVV10 single point with electric field gradients (9 atoms, 196 k-points): 37 s on 4 vCPUs (AMD EPYC).", "r²SCAN+rVV10 single point (9 atoms, 196 k-points): 38 s on 4 vCPUs (AMD EPYC).", "Together these used 5.0 vCPU-minutes."]}}